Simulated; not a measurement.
{"formula": "Y5ScAl6", "space_group": "Immm", "property": "Bader charges", "method": {"name": "r²SCAN, with Bader's analysis of the density", "program": "our DFT code", "known_error": "In our tests on over 100 crystals, our DFT code's and VASP's mean charges of an element differed by 0.01 e in the median, and by about 0.3 e at most, in perchlorates, where our DFT code's match a calculation with all the electrons."}, "notes": ["Sites are numbered by element in the order of the structure's list, and are given only where an element's atoms differ by 0.05 e or more.", "A Bader charge is not an oxidation state: in a salt it's usually smaller, and in an alloy it also counts how the atoms share the space.", "Our own script averages the atoms' charges, and gives any maximum of the density on a bond between two like atoms of a non-metal or metalloid to those atoms.", "Electrons between the atoms, as in an electride, count as an atom's unless the density has a maximum there."], "structure": {"cell": {"a": 5.06, "b": 7.077, "c": 15.17}, "sites": [["Y", "2a", 0, 0, 0], ["Y", "4i", 0, 0, 0.3262], ["Y", "4j", 0.5, 0, 0.1628], ["Sc", "2d", 0.5, 0, 0.5], ["Al", "4h", 0, 0.2259, 0.5], ["Al", "8l", 0, 0.2624, 0.1613]], "relaxed_in": "r²SCAN", "starting_structure": "a calculated one from the Alexandria database"}, "values": {"mean_charges_e": {"Y": 1.32, "Sc": 1.32, "Al": -1.32}, "charges_of_unlike_sites_e": {"Al1": -1.24, "Al2": -1.37}, "mean_basin_volumes_Å3": {"Y": 17.6, "Sc": 13.3, "Al": 28.4}}, "ground_state": {"method": "r²SCAN", "program": "our DFT code", "energy_above_hull_meV_per_atom": 49, "magnetic_order": "none"}, "run_times": {"this_property": ["Our DFT code, r²SCAN single point with Bader charges (12 atoms, 320 k-points): 29 s on 4 vCPUs (AMD EPYC)."]}}